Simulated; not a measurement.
{"formula": "Na2Co(HPO3)2", "space_group": "P2_12_12_1", "property": "electronic permittivity and Born charges", "method": {"name": "HSE06 perturbation theory, with the ions held, on the structure from r²SCAN+U (U = 2.3 eV on Co), in its magnetic order", "program": "dft", "known_error": "In our tests of HSE06 on 15 magnetic insulators, beside four in which it gave no value or didn't finish, the electronic permittivity was typically 6% from the measured one, and no crystal's mean error was much over 10%, except in two compounds of Eu, whose values were 20 and 51% too high, but no tested crystal was molecular or hydrogen-bonded."}, "notes": ["The indices and the reflectance, at normal incidence, hold well below the gap and above the vibrations, and the polarisability is by Clausius and Mossotti's relation. A single permittivity is a mean over directions, and the single index and the reflectance follow from the mean electronic permittivity. The principal indices are listed lowest first, and the birefringence is their spread.", "Tensors have x along a and y in the plane of a and b, and a Born tensor is that of the atom at its site's listed position, with a row for each direction of the field. An element's sites are numbered in the structure's order.", "The structure's stability wasn't tested in HSE06.", "The remaining notes are on the crystal's structure and ground state.", "In our tests on oxides, the gap in r²SCAN with a U missed measured ones by 0.5 eV on average, and was about as often too wide as too narrow.", "r²SCAN+U can choose the wrong magnetic order, or give one to a crystal that really has none.", "With a U, an order of the d orbitals can distort a crystal far more than it really does."], "caution": "The crystal's structure or ground state is in some doubt; see the notes after the results.", "values": {"electronic_permittivity": 2.56, "refractive_index": 1.6, "principal_refractive_indices": [1.589, 1.594, 1.621], "birefringence": 0.032, "reflectance_below_the_gap": 0.053, "electronic_polarisability_Å3_per_formula_unit": 12.1, "electronic_permittivity_tensor": [[2.63, 0, 0], [0, 2.54, 0], [0, 0, 2.52]], "born_charges_e": [{"site": "Na1", "mean": 1.16, "tensor": [[1.14, 0.02, 0], [0, 1.14, -0.18], [0, -0.1, 1.2]]}, {"site": "Na2", "mean": 1.12, "tensor": [[1.12, -0.02, 0], [-0.01, 1.16, 0.15], [0.01, 0.17, 1.08]]}, {"site": "Co", "mean": 2.3, "tensor": [[2.54, 0.07, 0.08], [0.02, 2.25, -0.19], [-0.01, -0.3, 2.11]]}, {"site": "H1", "mean": -0.23, "tensor": [[-0.21, 0, 0.01], [0, -0.28, 0.03], [0, 0.01, -0.2]]}, {"site": "H2", "mean": -0.31, "tensor": [[-0.24, -0.01, -0.01], [0, -0.22, 0.02], [-0.02, 0.08, -0.46]]}, {"site": "P1", "mean": 2.92, "tensor": [[3.25, 0.07, 0.12], [-0.05, 3.42, -0.21], [0.01, 0.29, 2.09]]}, {"site": "P2", "mean": 2.78, "tensor": [[3.4, 0.01, -0.02], [0.01, 2.08, 0.57], [0.05, 0.65, 2.84]]}, {"site": "O1", "mean": -1.59, "tensor": [[-2.2, -0.38, -0.44], [-0.31, -1.25, -0.13], [-0.4, -0.18, -1.31]]}, {"site": "O2", "mean": -1.66, "tensor": [[-2.24, -0.51, 0.42], [-0.55, -1.42, 0.14], [0.42, 0.2, -1.32]]}, {"site": "O3", "mean": -1.58, "tensor": [[-2.16, 0.41, -0.48], [0.33, -1.28, 0.17], [-0.43, 0.23, -1.3]]}, {"site": "O4", "mean": -1.65, "tensor": [[-2.05, -0.58, 0.48], [-0.56, -1.57, 0.21], [0.46, 0.26, -1.34]]}, {"site": "O5", "mean": -1.58, "tensor": [[-1.18, -0.02, 0.03], [-0.01, -1.38, 0.43], [0.04, 0.51, -2.17]]}, {"site": "O6", "mean": -1.68, "tensor": [[-1.17, 0.06, 0.03], [0.1, -2.65, -0.2], [0.01, 0.07, -1.22]]}]}, "structure": {"cell": {"a": 5.398, "b": 9.114, "c": 12.054}, "sites": [["Na", "4a", 0.2294, 0.0252, 0.4043], ["Na", "4a", 0.2472, 0.4236, 0.2815], ["Co", "4a", 0.2452, 0.1152, 0.1616], ["H", "4a", 0.2408, 0.753, 0.4213], ["H", "4a", 0.2491, 0.7626, 0.0676], ["P", "4a", 0.2348, 0.2501, 0.6838], ["P", "4a", 0.2454, 0.6237, 0.4839], ["O", "4a", 0.0088, 0.5392, 0.4559], ["O", "4a", 0.0178, 0.8203, 0.7943], ["O", "4a", 0.0271, 0.4624, 0.9451], ["O", "4a", 0.0477, 0.6529, 0.2183], ["O", "4a", 0.2403, 0.3305, 0.1055], ["O", "4a", 0.2467, 0.9044, 0.2323]], "relaxed_in": "r²SCAN+U (U = 2.3 eV on Co)", "starting_structure": "a measured one from the Crystallography Open Database"}, "ground_state": {"method": "r²SCAN+U", "program": "dft", "energy_above_hull_meV_per_atom": 12, "magnetic_order": "antiferromagnetic"}, "notes_on_the_results": {"notes": ["The remaining notes are on the crystal's structure and ground state.", "The crystal's relaxation began in space group Pnma with 52 atoms in the primitive cell, and didn't keep that symmetry.", "The lowest calculated mixture of competing phases rests on the fitted energy of Co, with which that metal's compounds are usually off by 0.1 eV for each of its atoms, and seldom by over 0.3. Alloys and other metal-rich compounds of Co are left out in r²SCAN+U, and one of them might lower the mixture."]}, "run_times": {"this_property": ["HSE06 single point (52 atoms, 4 k-points, spin-polarised): 21 min on 16 vCPUs (Intel Xeon).", "HSE06 DFPT permittivity and Born charges with their ground state (52 atoms, 4 k-points, further k-points of its own for the field's response, spin-polarised): 15 min on 32 vCPUs (Intel Xeon).", "Together these used 13 vCPU-hours."]}}